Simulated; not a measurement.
{"material": "amorphous SiO₂/largely crystalline HfO₂ with an oxide layer of 75% Mg and 25% La", "family": "dipole layers between amorphous silica and largely crystalline hafnia", "design": {"dopant": "La", "codopant": "Mg", "share": 75}, "added_cations_1e14_per_cm2": {"La": 1.81, "Mg": 5.44}, "method": "Learned potentials made this structure. NEP89 quenched the two films, and PET-MAD relaxed them, and then, with every mass set to 25 u, melted the middle of the stack at 5000 K, held it at 3200 K for 4.5 ps, cooled it to 1400 K in 9 ps and then to 100 K, and relaxed it. r²SCAN at 500 eV (PAW, Γ point, dipole correction) then relaxed it for up to 12 steps, towards 0.12 eV/Å. Atoms tagged 0 stayed where the potentials put them, and those tagged 2 moved as one body. The undoped stacks' and crystalline oxides' values were calculated beforehand in the DFT code, with the same PAW files. A threshold shift is the vacuum step of a blank, which is the same stack with a layer of HfO₂, less this stack's.", "check_against_measurements": "This method missed its check: for six elements, differences between mean shifts were 0.32 V off, where 0.25 was allowed and predicting no change gives 0.44. That supports a large change's direction, and not its size. The other quantities are unchecked.", "limits": "There is no silicon channel, gate metal or fixed charge, and the layer was put at the interface by hand. The potentials have no explicit long-range electrostatics. PET-MAD's energies favour large dipoles more than r²SCAN's do, so it probably exaggerates differences between layers. The slab's free faces can set its gap. The melt's height is fixed by an assumed volume for each oxide, which the added thickness mostly repeats.", "note": "This is one small glass. Its step scatters from glass to glass by 0.6 to 1.2 V, depending on the layer, so only the mean of many is a prediction. A state's shares are as the DFT code divides it among the atoms, and another division would give other shares.", "zero_of_the_shifts": "The blank only adds HfO₂ to HfO₂, which should shift nothing, yet its vacuum step lies 0.26 ± 0.05 V from that of the stack with no layer, for an unknown cause. So the zero of these shifts is unsure by about that much, and those from the blank were mostly more negative than the measured ones.", "threshold_shift_of_all_cells_V": {"mean": -0.414, "standard_error": 0.083, "cells": 127, "mean_from_the_stack_with_no_layer": -0.152}, "r2SCAN": {"vacuum_step_hafnia_less_silica_eV": -1.215, "slab_gap_eV": 3.909, "highest_filled_state_shares": {"O": 0.95, "Si": 0.0, "Hf": 0.04, "Mg": 0.01, "La": 0.0}, "lowest_empty_state_shares": {"O": 0.39, "Si": 0.0, "Hf": 0.61, "Mg": 0.0, "La": 0.0}, "threshold_shift_V": -0.355, "largest_force_left_eV_per_angstrom": 0.1, "dopants": {"La": {"effective_coordination_number": 4.55, "oxygen_bond_angstrom": 2.369, "share_of_its_oxygens_on_Si": 0.5, "share_of_its_oxygens_on_Hf": 0.4}, "Mg": {"effective_coordination_number": 4.21, "oxygen_bond_angstrom": 2.001, "share_of_its_oxygens_on_Si": 0.57, "share_of_its_oxygens_on_Hf": 0.57}}, "Si_O_Si_bridges": 39, "oxygens_on_one_Si": 18, "O_O_bonds": 0}, "structure_from_the_learned_potentials": {"cell_angstrom": [10.5, 10.5, 28.0], "elements": "O Si Si O O Si Si O O Si O O O O O O Si Si O O O O O Si O O O O O Si O O Si Si Si O O O O O Si O Si O O Si O Si O O O O O O Si Si Si O Si O Si O O O O O Si Si Si O O O O O O O Hf O O Hf Hf O Hf O Hf O O Hf O O O Hf O O Hf O Hf O O Hf O O O O Hf O O O Hf Hf O O O Hf O Hf O Hf O O O Hf O Hf O Hf O O O Hf O O Hf O O Hf O Hf O O O Hf O O O O O O Mg O Mg O O La Mg Mg Mg O Mg O La", "tags": "01110110100100100000110011110000010110001101001101000110001101001101100012212112121121211212222111121122221221122221211121122112121112212211212211111111111111111", "positions_angstrom": [[3.617, 1.126, 7.169], [9.845, 0.35, 14.254], [8.736, 8.811, 11.976], [7.464, 0.536, 9.505], [2.63, 7.328, 5.343], [4.524, 3.434, 13.132], [3.601, 0.117, 10.493], [6.095, 4.151, 5.58], [8.32, 4.064, 11.222], [1.507, 3.139, 5.965], [9.418, 0.23, 5.796], [1.28, 7.926, 9.489], [2.141, 4.634, 5.726], [0.182, 6.115, 5.788], [6.17, 3.011, 9.957], [10.441, 2.784, 5.633], [6.279, 2.517, 5.77], [1.749, 6.162, 6.119], [7.219, 9.412, 6.648], [8.988, 1.961, 7.719], [0.801, 1.065, 13.853], [7.232, 9.502, 11.693], [2.459, 2.173, 5.069], [8.832, 9.543, 6.749], [3.376, 4.111, 12.208], [5.167, 0.406, 10.81], [9.476, 8.467, 10.567], [3.677, 9.132, 9.749], [9.32, 8.074, 6.353], [2.61, 7.685, 8.438], [4.846, 8.746, 6.109], [6.202, 2.205, 7.369], [6.778, 5.261, 6.57], [6.018, 7.733, 15.56], [9.443, 6.507, 6.724], [9.897, 1.518, 10.067], [7.285, 1.635, 11.847], [1.699, 2.822, 7.56], [9.465, 6.393, 8.356], [7.808, 2.2, 5.318], [2.011, 4.763, 12.881], [5.297, 7.4, 11.105], [3.26, 8.761, 5.886], [0.75, 3.989, 12.124], [5.09, 1.649, 5.053], [9.194, 1.832, 6.095], [2.964, 1.385, 9.602], [6.771, 0.398, 10.946], [9.324, 9.931, 8.248], [10.262, 6.006, 10.726], [3.969, 6.852, 8.752], [2.619, 8.9, 7.364], [6.53, 4.688, 8.07], [9.45, 9.923, 12.955], [6.993, 3.17, 11.361], [3.077, 2.262, 8.196], [6.088, 8.315, 7.016], [6.265, 6.781, 6.525], [10.296, 7.264, 9.734], [4.133, 1.888, 13.458], [3.602, 1.123, 5.538], [5.974, 3.745, 12.464], [8.343, 5.433, 6.225], [1.749, 6.509, 7.726], [8.27, 7.429, 12.695], [5.067, 7.881, 14.232], [5.746, 3.326, 8.447], [8.969, 0.847, 8.964], [4.844, 7.887, 9.705], [5.972, 8.356, 8.648], [3.092, 10.142, 5.036], [4.138, 3.494, 8.296], [4.22, 2.478, 19.079], [0.27, 7.87, 20.941], [0.319, 9.621, 22.896], [1.06, 0.786, 17.146], [1.685, 9.62, 21.421], [2.808, 10.455, 11.899], [7.585, 0.968, 17.447], [6.934, 2.613, 21.439], [1.082, 9.411, 16.71], [5.522, 0.868, 20.951], [3.178, 4.247, 15.952], [6.666, 2.879, 19.324], [9.525, 4.364, 22.531], [7.991, 7.75, 17.999], [8.377, 9.617, 22.961], [0.579, 4.186, 18.671], [9.758, 9.824, 15.56], [8.045, 4.363, 21.152], [4.212, 6.448, 19.064], [6.933, 6.114, 21.439], [3.12, 9.618, 22.955], [8.379, 6.117, 22.961], [1.684, 2.619, 21.418], [1.289, 6.23, 19.306], [5.984, 7.639, 18.789], [9.389, 4.811, 14.054], [7.074, 8.974, 15.636], [6.937, 9.615, 21.434], [3.097, 2.27, 16.172], [4.342, 0.275, 17.866], [5.563, 2.613, 22.911], [5.518, 4.362, 20.953], [1.683, 6.12, 21.421], [2.8, 7.87, 21.137], [9.422, 5.58, 18.555], [8.048, 7.865, 21.147], [9.524, 7.866, 22.531], [2.677, 6.843, 17.851], [2.616, 4.578, 17.934], [5.519, 7.858, 20.952], [8.378, 2.613, 22.964], [9.526, 0.866, 22.53], [5.564, 6.111, 22.912], [2.696, 0.538, 13.774], [0.268, 4.368, 20.939], [5.852, 1.051, 18.81], [6.642, 9.612, 19.226], [9.962, 9.39, 18.196], [0.321, 2.619, 22.896], [9.103, 2.446, 16.893], [5.175, 7.758, 16.974], [4.267, 4.367, 22.533], [5.563, 9.615, 22.902], [10.034, 7.448, 18.86], [6.883, 6.359, 15.422], [2.802, 0.867, 21.135], [9.432, 2.93, 18.762], [4.267, 7.866, 22.533], [6.688, 5.838, 19.322], [1.874, 4.027, 14.368], [2.783, 1.522, 17.935], [2.798, 4.372, 21.137], [0.32, 6.117, 22.897], [8.226, 9.597, 17.14], [0.273, 0.873, 20.939], [4.268, 0.866, 22.531], [1.598, 2.582, 19.323], [5.045, 4.41, 17.073], [8.05, 0.865, 21.144], [4.732, 4.395, 18.984], [3.121, 2.618, 22.948], [3.121, 6.12, 22.952], [0.15, 3.812, 16.647], [2.907, 6.346, 15.941], [2.101, 6.338, 13.054], [2.354, 9.394, 14.932], [6.25, 7.791, 12.652], [2.332, 8.786, 18.127], [9.144, 5.609, 12.32], [0.458, 7.302, 17.035], [7.864, 3.916, 16.659], [10.369, 3.734, 10.013], [3.069, 7.461, 14.317], [0.043, 3.221, 14.047], [6.293, 4.538, 15.656], [9.166, 1.738, 14.795], [7.97, 4.309, 18.921], [4.702, 4.23, 14.541], [9.235, 5.88, 15.9]]}, "structure_after_r2SCAN": {"cell_angstrom": [10.5, 10.5, 28.0], "elements": "O Si Si O O Si Si O O Si O O O O O O Si Si O O O O O Si O O O O O Si O O Si Si Si O O O O O Si O Si O O Si O Si O O O O O O Si Si Si O Si O Si O O O O O Si Si Si O O O O O O O Hf O O Hf Hf O Hf O Hf O O Hf O O O Hf O O Hf O Hf O O Hf O O O O Hf O O O Hf Hf O O O Hf O Hf O Hf O O O Hf O Hf O Hf O O O Hf O O Hf O O Hf O Hf O O O Hf O O O O O O Mg O Mg O O La Mg Mg Mg O Mg O La", "tags": "01110110100100100000110011110000010110001101001101000110001101001101100012212112121121211212222111121122221221122221211121122112121112212211212211111111111111111", "positions_angstrom": [[3.617, 1.126, 7.169], [9.906, 0.249, 14.063], [8.754, 8.738, 11.858], [7.468, 0.541, 9.465], [2.63, 7.328, 5.343], [4.602, 3.437, 12.865], [3.608, 0.116, 10.518], [6.095, 4.151, 5.58], [8.379, 4.009, 11.026], [1.507, 3.139, 5.965], [9.418, 0.23, 5.796], [1.291, 7.929, 9.476], [2.141, 4.634, 5.726], [0.182, 6.115, 5.788], [6.153, 2.955, 9.937], [10.441, 2.784, 5.633], [6.279, 2.517, 5.77], [1.749, 6.162, 6.119], [7.219, 9.412, 6.648], [8.988, 1.961, 7.719], [0.85, 1.006, 13.746], [7.263, 9.463, 11.624], [2.459, 2.173, 5.069], [8.832, 9.543, 6.749], [3.494, 4.12, 11.9], [5.197, 0.362, 10.76], [9.442, 8.392, 10.44], [3.672, 9.118, 9.769], [9.32, 8.074, 6.353], [2.61, 7.685, 8.438], [4.846, 8.746, 6.109], [6.202, 2.205, 7.369], [6.778, 5.261, 6.57], [6.038, 7.575, 15.328], [9.443, 6.507, 6.724], [9.927, 1.484, 10.044], [7.323, 1.605, 11.805], [1.699, 2.822, 7.56], [9.465, 6.393, 8.356], [7.808, 2.2, 5.318], [2.086, 4.686, 12.567], [5.317, 7.32, 11.051], [3.26, 8.761, 5.886], [0.878, 3.848, 11.819], [5.09, 1.649, 5.053], [9.194, 1.832, 6.095], [2.983, 1.375, 9.592], [6.786, 0.371, 10.906], [9.324, 9.931, 8.248], [10.341, 5.955, 10.657], [3.969, 6.852, 8.752], [2.619, 8.9, 7.364], [6.53, 4.688, 8.07], [9.55, 9.819, 12.777], [7.069, 3.128, 11.272], [3.077, 2.262, 8.196], [6.088, 8.315, 7.016], [6.265, 6.781, 6.525], [10.327, 7.219, 9.683], [4.274, 1.896, 13.184], [3.602, 1.123, 5.538], [6.119, 3.804, 12.378], [8.343, 5.433, 6.225], [1.749, 6.509, 7.726], [8.294, 7.358, 12.576], [5.07, 7.795, 14.044], [5.746, 3.326, 8.447], [8.977, 0.84, 8.958], [4.838, 7.885, 9.695], [5.972, 8.356, 8.648], [3.092, 10.142, 5.036], [4.138, 3.494, 8.296], [4.236, 2.217, 18.83], [0.292, 7.585, 20.605], [0.341, 9.336, 22.56], [1.138, 0.561, 16.975], [1.707, 9.335, 21.085], [2.868, 10.482, 11.941], [7.565, 0.778, 17.126], [6.956, 2.328, 21.104], [1.117, 9.214, 16.48], [5.544, 0.583, 20.615], [3.178, 4.104, 15.617], [6.687, 2.616, 18.989], [9.547, 4.079, 22.196], [8.03, 7.48, 17.718], [8.399, 9.332, 22.625], [0.572, 3.912, 18.337], [9.8, 9.745, 15.381], [8.067, 4.078, 20.817], [4.243, 6.166, 18.736], [6.956, 5.829, 21.103], [3.142, 9.333, 22.619], [8.401, 5.832, 22.625], [1.706, 2.334, 21.082], [1.317, 5.942, 18.976], [6.035, 7.358, 18.49], [9.442, 4.663, 13.787], [7.146, 8.769, 15.403], [6.959, 9.33, 21.099], [3.05, 1.999, 15.63], [4.334, 0.13, 17.434], [5.586, 2.328, 22.576], [5.54, 4.078, 20.617], [1.705, 5.835, 21.085], [2.822, 7.585, 20.801], [9.448, 5.333, 18.249], [8.07, 7.58, 20.812], [9.546, 7.581, 22.195], [2.691, 6.624, 17.582], [2.646, 4.255, 17.6], [5.541, 7.574, 20.616], [8.4, 2.328, 22.629], [9.548, 0.582, 22.194], [5.586, 5.826, 22.576], [2.796, 0.637, 13.854], [0.29, 4.083, 20.604], [5.843, 0.816, 18.471], [6.68, 9.369, 18.848], [9.967, 9.152, 17.962], [0.343, 2.334, 22.561], [9.048, 2.25, 16.547], [5.185, 7.58, 16.727], [4.289, 4.082, 22.197], [5.585, 9.33, 22.566], [10.055, 7.206, 18.568], [6.866, 6.184, 15.161], [2.824, 0.582, 20.799], [9.44, 2.678, 18.424], [4.289, 7.581, 22.197], [6.702, 5.538, 18.984], [1.931, 3.906, 14.034], [2.826, 1.432, 17.543], [2.82, 4.087, 20.801], [0.342, 5.832, 22.562], [8.225, 9.392, 16.955], [0.295, 0.588, 20.603], [4.29, 0.581, 22.196], [1.615, 2.339, 19.005], [5.06, 4.049, 16.751], [8.072, 0.581, 20.809], [4.762, 4.128, 18.664], [3.143, 2.333, 22.612], [3.143, 5.835, 22.616], [0.165, 3.557, 16.306], [2.938, 6.164, 15.662], [2.12, 6.254, 12.798], [2.402, 9.326, 14.792], [6.305, 7.76, 12.535], [2.322, 8.529, 17.936], [9.11, 5.551, 12.126], [0.477, 7.107, 16.731], [7.858, 3.75, 16.37], [10.405, 3.694, 9.795], [3.092, 7.386, 14.051], [0.107, 3.092, 13.756], [6.299, 4.355, 15.339], [9.128, 1.611, 14.5], [7.989, 4.053, 18.591], [4.669, 4.269, 14.264], [9.22, 5.715, 15.641]]}, "run_times": ["melt and quench of 2 cells with the learned potential PET-MAD, 64 runs (161 atoms): 1,964 to 5,217 s each on 4 vCPUs (AMD EPYC, Intel Xeon).", "r²SCAN relaxation, 127 runs (161 atoms): 102 to 968 s each on 16 vCPUs (AMD EPYC, Intel Xeon).", "HSE06 single point, 4 runs (161 atoms): 380 to 702 s each on 16 vCPUs (AMD EPYC, Intel Xeon)."]}